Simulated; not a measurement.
{"formula": "Mg3(BO3)F3", "space_group": "P6_3/m", "property": "point defect", "of": {"defect": "F vacancy"}, "method": {"name": "DD-RSH-CAM supercell at one k-point, with the atoms held where r²SCAN left them after a search in PBEsol, and corrected for its size", "program": "VASP 6.6.1, with our DFT code for the band gap and the permittivities, and pydefect 0.10.1 for the correction", "known_error": "Seven anion vacancies' levels were 0.2 eV from measured ones on average."}, "notes": ["Charges from +1 to −1 were calculated, in a supercell of 120 atoms whose images lie 10.8 Å apart. There, at one mean-value k-point, away from Γ, VASP relaxed six defect structures with PBEsol, and then, with r²SCAN, the best at each charge that the defect held. A relaxation stops, often at its first step in the second functional, once it is predicted to gain under 4 meV more in the first or 8 meV in the second, and that gain is counted. One that runs out of steps may have up to 50 meV left. The size correction (after Kumagai and Oba) uses a static permittivity of 5.3 to 5.6 by axis.", "The remaining notes are on the crystal's structure and ground state.", "The gap in r²SCAN is typically 20 to 30% too narrow, by our tests."], "caution": "Some of these results are doubtful; see the notes after them.", "structure": {"cell": {"a": 8.806, "c": 3.088}, "sites": [["Mg", "6h", 0.367, 0.0299, 0.25], ["B", "2c", "1/3", "2/3", 0.25], ["O", "6h", 0.1545, 0.6042, 0.25], ["F", "6h", 0.3, 0.2101, 0.25]], "relaxed_in": "r²SCAN", "starting_structure": "a calculated one from the Materials Project"}, "values": {"host_band_gap_eV": 10.73, "stable_charges": [1, 0, -1], "transition_levels": [{"charges": "+1/0", "above_valence_band_eV": 7.29, "below_conduction_band_eV": 3.43}, {"charges": "0/-1", "above_valence_band_eV": 8.62, "below_conduction_band_eV": 2.11}]}, "ground_state": {"method": "r²SCAN", "program": "our DFT code", "energy_above_hull_meV_per_atom": 0, "magnetic_order": "none"}, "notes_on_the_results": {"notes": ["VASP then ran DD-RSH-CAM on three of the defect's structures and on the perfect cell, with the atoms held. Those are the states that were stable in r²SCAN or might become so, and the hybrid hasn't tested any other charge. The valence-band top is the perfect cell's highest level, moved by r²SCAN's step from its k-point to the true top, and the gap of 10.7 eV is DD-RSH-CAM's by our DFT code. DD-RSH-CAM's share of exact exchange falls from 100% at short range to 44% at long range, which is the inverse of the crystal's electronic permittivity, and is half way between at 0.3 Å.", "As the Fermi level rises through the gap, the defect's charge goes from +1 to 0, then −1. (+1/0) lies 7.29 eV above the valence-band top and 3.43 eV below the conduction-band bottom. (0/−1) lies 8.62 eV above the valence-band top and 2.11 eV below the conduction-band bottom.", "Counting from the valence-band top, the study from r²SCAN's energies, in HSE06's gap of 7.6 eV, has (+1/0) at 5.11 eV; (0/−1) at 6.55 eV. That puts (+1/0) 2.47 eV and (0/−1) 1.04 eV below HSE06's conduction-band bottom.", "At a charge of +1, its 3 nearest Mg (at first 1.95 to 1.99 Å away) move about 0.2 Å outwards. At a charge of 0, with one unpaired electron and 60% of the atoms' spin on three Mg and one O, its 3 nearest Mg (at first 1.95 to 1.99 Å away) move by under 0.05 Å on average. At a charge of −1, its 3 nearest Mg (at first 1.95 to 1.99 Å away) move about 0.2 Å inwards.", "In the study in r²SCAN, the last electron at a charge of −1 is bound hardly more deeply, if at all, than one that traps itself in the perfect crystal, which gains 1.31 eV with its self-interaction avoided. So it may belong or pass to the host, and that charge may not be stable. In our tests on nine oxides of Zn, Cd or main-group metals, DD-RSH-CAM's gap was always wider than the measured one, by 0.7 eV on average. So this gap may be too wide, and levels may lie nearer one edge or both than is given."]}, "run_times": {"this_property": ["Our DFT code, r²SCAN DFPT permittivity and Born charges with their ground state (20 atoms, 72 k-points, further k-points of its own for the field's response): 13 s on 16 vCPUs (AMD EPYC).", "Our DFT code, RPA@r²SCAN dielectric matrix at one q-point with its ground state (20 atoms, 3 k-points, 865 empty bands, 150 eV screening cutoff): 15 s on 16 vCPUs (Intel Xeon).", "Our DFT code, DD-RSH-CAM single point (20 atoms, 54 k-points): 42 s on 16 vCPUs (Intel Xeon).", "Our DFT code, DD-RSH-CAM's screened stand-in single point with band energies (20 atoms, 54 k-points, bands at 1 k-point): 42 s on 16 vCPUs (Intel Xeon).", "Our DFT code, r²SCAN single point (20 atoms, 72 k-points): 12 s on 4 vCPUs (Intel Xeon).", "Our DFT code, HSE06 single point with band energies (20 atoms, 54 k-points, bands at 1 k-point): 32 s on 16 vCPUs (AMD EPYC).", "Our DFT code, r²SCAN single point with band energies (20 atoms, 160 k-points, bands at 4 k-points): 13 s on 4 vCPUs (Intel Xeon).", "Our DFT code, r²SCAN DFPT Γ-point phonons, permittivity and Born charges with their ground state (20 atoms, 72 k-points, further k-points of its own for the field's response): 29 s on 16 vCPUs (AMD EPYC).", "pydefect, finite-size charge corrections, 7 runs: 2 to 5 s each on 4 vCPUs, summing to 23 s.", "Its runs, timed or not, include those on the perfect crystal, and the semilocal search for the defect's structures."]}}